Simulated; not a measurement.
{"formula": "CoNi2Sn4", "space_group": "R-3m", "property": "magnetic moments under pressure", "method": {"name": "r²SCAN, from cells of slightly less and more volume with the shape and atoms relaxed, at 0 K", "program": "dft", "known_error": "In our tests of r²SCAN on three strongly magnetic metals, the net moment's fall with pressure was within 12% of the measured one in two of them, but three times too small in YFe₂, and in 29 crystals whose d ln m/d ln V was 1 or more, another meta-GGA found no magnetic order in half, and typically differed by a factor of two in the rest."}, "notes": ["The values leave out spin–orbit coupling.", "The remaining notes are on the crystal's structure and ground state.", "r²SCAN puts the magnetic metals Cr, Fe and Co too low in energy beside many of their compounds, so one that has been made can seem unstable, most of all where that element is among its competing phases. r²SCAN puts grey tin, the reference for Sn, about 0.1 eV per atom too far below white tin, the metal (against the real difference in Mehl et al., arXiv:2010.07168). So a metal's formation energy can be about 0.1 eV too high for each Sn atom, as our fit to measured intermetallics also finds, with a wide scatter. That changes its energy above the hull only where elemental Sn is a competing phase.", "r²SCAN can give a metal moments that are too large, or that the real one lacks, and can choose the wrong order."], "values": {"log_moment_slope_with_log_volume": 2.12, "hydrostatic_bulk_modulus_GPa": 101}, "structure": {"cell": {"a": 4.146, "c": 25.939}, "sites": [["Co", "3a", 0, 0, 0], ["Ni", "6c", 0, 0, 0.0942], ["Sn", "6c", 0, 0, 0.2017], ["Sn", "6c", 0, 0, 0.3797]], "relaxed_in": "r²SCAN", "starting_structure": "a calculated one from the Alexandria database"}, "ground_state": {"method": "r²SCAN", "program": "dft", "energy_above_hull_meV_per_atom": 58, "magnetic_order": "antiferromagnetic"}, "notes_on_the_results": {"notes": ["With 2% less and more volume (steps of 0.02 in ln V), and the shape and atoms relaxed, in the same magnetic order, the pressure changes by +2.12 and −1.93 GPa, which is a bulk modulus of 101 GPa. Each 1% of volume changes a by 0.38% and c by 0.24%.", "The integral of the spin density's size, which is 0.28 μB per atom, changes by −4.51% when squeezed and by +3.96% when stretched, so d ln m/d ln V is 2.12.", "The remaining notes are on the crystal's structure and ground state.", "Another structure of this formula, one from Alexandria in space group C2/m, lies 12 meV per atom below the crystal."]}, "run_times": {"this_property": ["r²SCAN relaxation in a fixed cell, 9 runs (14 atoms, 384 k-points, spin-polarised): from 34 s to 79 s (both of those: 2 steps) on 16 vCPUs, summing to 7.6 min."]}}